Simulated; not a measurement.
{"formula": "Nb2SbO6", "space_group": "C2/c", "property": "Mössbauer parameters", "of": {"nucleus": "121Sb"}, "method": {"name": "r²SCAN", "program": "dft", "known_error": "In our tests its isomer shifts missed 16 measured ones by 0.5 mm/s on average, and its quadrupole couplings missed 83 measured ones of various elements, three of them Sb's, by 10% in the median."}, "notes": ["The parameters are for atoms at rest. Velocities are for the γ ray of 37.13 keV. The coupling is eQVzz, for the ground level's tabulated quadrupole moment Q of −543 mb (Stone, IAEA, INDC(NDS)-0833, 2021).", "The hyperfine field rests on the calculated magnetic order, leaves out its orbital and dipolar parts, and isn't given as a value. At Sb in Pd₂MnSb it was 15% too large (Phys. Rev. C 13, OSTI 7362589).", "The isomer shift is against InSb, from the density at the nucleus by a straight line that is fitted to the measured shifts of 16 sites. In our tests that line put InSb itself at +0.47 mm/s, and not at zero. How well it ranks similar crystals hasn't been tested.", "Spin–orbit coupling is left out, which can move the gradients at and beside Sb. In our tests it moved some heavy elements' by next to nothing, and Bi's in Bi₂Se₃ by over half.", "The gradients are those of the magnetic state, whose order, uneven filling of the orbitals or slight distortion can give a site a gradient or an asymmetry that the structure's symmetry forbids.", "The remaining notes are on the crystal's structure and ground state.", "Without a U, r²SCAN can turn an insulating oxide or halide with moments into a metal.", "r²SCAN can give a metal moments that are too large, or that the real one lacks, and can choose the wrong order."], "caution": "The crystal's structure or ground state is in some doubt; see the notes after the results.", "values": {"sites": {"Sb": {"isomer_shift_mm_per_s": -5.0, "quadrupole_coupling_mm_per_s": 15.5, "Vzz_1e21_V_per_m2": -35.4, "asymmetry": 0.42, "Vzz_axis": "along b", "contact_hyperfine_field_T": null}}}, "structure": {"cell": {"a": 16.936, "b": 4.969, "c": 5.531, "beta": 90.8}, "sites": [["Nb", "8f", 0.1731, 0.2443, 0.175], ["Sb", "4e", 0, 0.6957, 0.25], ["O", "8f", 0.067, 0.4199, 0.0819], ["O", "8f", 0.139, 0.0487, 0.437], ["O", "8f", 0.2194, 0.4325, 0.8479]], "relaxed_in": "r²SCAN", "starting_structure": "a calculated one from the Materials Project"}, "ground_state": {"method": "r²SCAN", "program": "dft", "energy_above_hull_meV_per_atom": 71, "magnetic_order": "ferromagnetic", "kind_of_order_is_decided_in_this_method": false}, "notes_on_the_results": {"notes": ["At Sb the calculation gives a contact hyperfine field of −1.5 T, counted as positive along the crystal's net spin moment.", "By Löwdin's projections, Sb's valence shell holds 1.73 s and 1.81 p electrons, of which the p orbital along the axis of Vzz holds 0.81 electrons, and the two across it 0.50 each on average. These counts move charge from anions to cations, so they compare only between sites with like neighbours, and to about 0.03 electron. In our tests such counts followed large changes of a gradient, but not always those of about 10%. In a few test crystals an s electron was worth about −19 mm/s of shift, and a p electron +1.", "The remaining notes are on the crystal's structure and ground state.", "The magnetic order is undecided, since the lowest states are too close to rank with confidence."]}, "run_times": {"this_property": ["r²SCAN single point with electric field gradients, 2 runs (18 atoms, spin-polarised): 35 s (405 k-points) and 53 s (864 k-points) on 16 vCPUs (AMD EPYC).", "r²SCAN single point (18 atoms, 480 k-points, spin-polarised): 60 s on 16 vCPUs (AMD EPYC).", "Together these used 39 vCPU-minutes."]}}